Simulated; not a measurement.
{"formula": "Bi2W2O9", "space_group": "Pbcn", "property": "vacancy", "of": {"defect": "O vacancy", "site": ["O", "8d", 0.2498, 0.012, 0.4141], "charge": 0}, "method": {"name": "r²SCAN supercell, relaxed in a fixed cell", "program": "dft", "known_error": "In 25 pure metals the vacancy's energy was 0.3 eV from the measured one on average and up to 1.1 eV off, and O's in twelve oxides 0.8 eV and up to 1.9; no alloy or metallic compound was checked, and of magnetic compounds only two oxides, whose O vacancies were 0.3 and 0.9 eV too high."}, "notes": ["It is in a supercell of 208 atoms that repeats every 10.9 Å.", "In the compound the chemical potential of O is at most its element's, and wherever it is lower, the vacancy costs less by as much.", "Only the neutral defect was calculated, though in a crystal with a gap a charged one may cost less.", "An element's sites are numbered in the order in which the structure lists them.", "The values leave out spin–orbit coupling."], "values": {"formation_energy_with_its_atom_put_in_its_element_eV": 3.89, "the_same_with_no_atom_moved_eV": 4.23, "element_as": "O₂ molecules", "change_of_net_moment_muB": 0.0}, "structure": {"cell": {"a": 23.836, "b": 5.436, "c": 5.458}, "sites": [["Bi", "8d", 0.1963, 0.2282, 0.1342], ["W", "8d", 0.0764, 0.2543, 0.6666], ["O", "4c", 0, 0.6911, 0.25], ["O", "8d", 0.0655, 0.0424, 0.4254], ["O", "8d", 0.0879, 0.4694, 0.9937], ["O", "8d", 0.1515, 0.1809, 0.7268], ["O", "8d", 0.2498, 0.012, 0.4141]], "relaxed_in": "r²SCAN", "starting_structure": "a measured one from the Crystallography Open Database"}, "ground_state": {"method": "r²SCAN", "program": "dft", "energy_above_hull_meV_per_atom": 0, "magnetic_order": "none"}, "notes_on_the_results": {"notes": ["Of the sites that DFT relaxed, the cheapest is O5.", "Relaxing moves the nearest atoms: 4 Bi by between 0.25 Å inwards and 0.16 Å outwards. The only distance that shortens by 0.4 Å or more, to under 3.6 Å, is Bi–Bi, from 3.73 to 3.28 Å.", "The crystal's gap in r²SCAN is 2.82 eV, and the vacancy leaves 2.0 electrons in it, about 1.4 eV above the valence band.", "A learned potential (PET-OMat) gave DFT its first guesses, and found no other low minimum by pushing the atoms around this vacancy. DFT also started from the undistorted crystal, and that gave the form that counts. Also relaxed: another O5 from the undistorted crystal, at the same energy (its largest move is Bi's 0.26 Å, its shortest new contact is Bi–Bi at 3.28 Å and its highest filled level lies about 1.4 eV above the valence band); O5 from its first guess, 0.53 eV higher (its largest move is Bi's 0.48 Å, its shortest new contact is Bi–O at 2.86 Å and its highest filled level lies about 2.4 eV above the valence band); another O5 from its first guess, 0.53 eV higher (its largest move is Bi's 0.48 Å, its shortest new contact is Bi–O at 2.87 Å and its highest filled level lies about 2.4 eV above the valence band); O2 from its first guess, 0.58 eV higher; another O2 from its first guess, 0.58 eV higher; O2 from the undistorted crystal, 0.66 eV higher; another O2 from the undistorted crystal, 0.66 eV higher; O4 from its first guess, 0.69 eV higher; another O4 from its first guess, 0.69 eV higher; O3, 0.69 eV higher; another O3, 0.69 eV higher; O4 from the undistorted crystal, 0.90 eV higher; and 1 more. A further site was relaxed only with that potential, which can't rule out O1.", "The remaining notes are on the crystal's structure and ground state.", "The crystal's relaxation began in space group Pna2_1 with 52 atoms in the primitive cell, and ended within 0.03 Å of the higher symmetry of space group Pbcn.", "Without spin–orbit coupling, a wide gap in r²SCAN of an oxide of Bi is typically within about 10% of the measured edge of absorption."]}, "run_times": {"this_property": ["Choice of a supercell: 2 s on 16 vCPUs (AMD EPYC).", "The learned potential PET-OMat, relaxations of a supercell with a vacancy (207 atoms, 9 defect positions): 16 min on 16 vCPUs (AMD EPYC).", "r²SCAN relaxation in a fixed cell, 19 runs (3 k-points): from 2.4 min (208 atoms, 7 steps) to 10 min (207 atoms, 19 steps) on 16 vCPUs (Intel Xeon), summing to 2.1 h.", "r²SCAN single point, 43 runs: from 37 s (52 atoms, 48 k-points) to 6.1 min (207 atoms, 3 k-points, spin-polarised) on 16 vCPUs, summing to 2.6 h.", "r²SCAN single point (52 atoms, 12 k-points): 56 s on 4 vCPUs (Intel Xeon).", "Together these used 79 vCPU-hours.", "Its runs, timed or not, include those on the perfect crystal, but not any shared ones behind its element's energy."]}}